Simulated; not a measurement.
{"formula": "CeAmZr2O7", "space_group": "Imma", "property": "Bader charges", "method": {"name": "r²SCAN+U (U = 1 eV on Ce), with Bader's analysis of the density", "program": "our DFT code", "known_error": "In our tests on over 100 crystals, our DFT code's and VASP's mean charges of an element differed by 0.01 e in the median, and by about 0.3 e at most, in perchlorates, where our DFT code's match a calculation with all the electrons."}, "notes": ["A Bader charge is not an oxidation state: in a salt it's usually smaller, and in an alloy it also counts how the atoms share the space.", "Our own script averages the atoms' charges, and gives any maximum of the density on a bond between two like atoms of a non-metal or metalloid to those atoms.", "The values leave out spin–orbit coupling.", "The remaining notes are on the crystal's structure and ground state.", "One compound that might be among its lowest competing phases, Ce₅Am₁₁O₂₄ (structure by analogy, space group P1, with 40 atoms in its primitive cell), went uncalculated, so the energy above the hull may be too low.", "Nearly all the compounds of Am from which the hull is built are copies of like elements' compounds, so a missing competing phase is likelier than usual.", "A partly filled 5f shell has several states in r²SCAN, and a calculation can end in one that is up to 0.1 eV per atom above the lowest, with another gap and another ranking of the magnetic orders. In our tests against measurement, r²SCAN bound trivalent americium too weakly, by about 0.8 eV for each Am atom, and tetravalent by 0.4. So it can make americium divalent where it really isn't.", "The ground state's moments on americium are the spins alone, without the orbital moments that spin–orbit coupling brings. In trivalent americium, the usual kind, the orbital moment cancels the spin, so americium may really have no moment.", "r²SCAN puts the filled 5f levels of americium too high and the empty ones too low, so the real gap may be much wider than r²SCAN's, as it was by 1.5 to 2 eV in our tests of three dioxides.", "The ground state's two gaps alone don't show whether spin–orbit coupling has inverted the bands.", "r²SCAN+U can choose the wrong magnetic order, or give one to a crystal that really has none."], "structure": {"cell": {"a": 7.58, "b": 7.563, "c": 10.703}, "sites": [["Ce", "4a", 0, 0, 0], ["Am", "4c", 0.25, 0.25, 0.25], ["Zr", "4b", 0, 0, 0.5], ["Zr", "4d", 0.25, 0.25, 0.75], ["O", "4e", 0, 0.25, 0.1273], ["O", "4e", 0, 0.25, 0.4147], ["O", "4e", 0, 0.25, 0.8339], ["O", "16j", 0.2089, 0.0406, 0.6252]], "relaxed_in": "r²SCAN+U (U = 1 eV on Ce)", "starting_structure": "a guess, made by putting other elements into another crystal's structure, with its cell estimated from like compounds, by learned potentials and a fit to DFT's volumes"}, "values": {"mean_charges_e": {"Ce": 2.17, "Am": 2.1, "Zr": 2.68, "O": -1.38}, "mean_basin_volumes_Å3": {"Ce": 17.4, "Am": 17.7, "Zr": 10.1, "O": 14.0}}, "ground_state": {"method": "r²SCAN+U", "program": "our DFT code", "energy_above_hull_meV_per_atom": 0, "magnetic_order": "ferromagnetic"}, "run_times": {"this_property": ["Our DFT code, r²SCAN+U single point with Bader charges (22 atoms, 128 k-points, spin-polarised): 81 s on 16 vCPUs (Intel Xeon)."]}}